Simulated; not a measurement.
{"formula": "Mn4AuAlC2", "space_group": "P-6m2", "property": "plasma frequency and Fermi velocity", "method": {"name": "r²SCAN", "program": "The DFT code and BoltzTraP2 26.3.1", "known_error": "In our tests on 28 metals, its plasma frequencies missed the measured ones by 13% in the median and were mostly too high, most of all in the magnets Fe and FeSn, at 1.7 and 2.6 times the measured."}, "notes": ["BoltzTraP2 interpolated the bands from 256 irreducible k-points. The sums over the Fermi surface are at 300 K, without spin–orbit coupling. The plasma frequency is Drude's, unscreened. All electrons are taken to have one mean free path λ, which isn't calculated. Correlations that make electrons heavier are left out.", "These are the figures of the magnetic order that is given, and can change much with that order.", "The remaining notes are on the crystal's structure and ground state.", "r²SCAN can give a metal moments that are too large, or that the real one lacks, and can choose the wrong order."], "values": {"plasma_frequency_eV": 1.57, "rms_fermi_velocity_1e5_m_per_s": 2.86, "resistivity_times_mean_free_path_1e-16_ohm_m2": 63.1, "lowest_plasma_frequency_eV": 1.48, "highest_plasma_frequency_eV": 1.73, "resistivity_times_mean_free_path_along_best_axis_1e-16_ohm_m2": 62.9, "resistivity_times_mean_free_path_along_worst_axis_1e-16_ohm_m2": 63.2}, "structure": {"cell": {"a": 2.907, "c": 12.906}, "sites": [["Mn", "2g", 0, 0, 0.3376], ["Mn", "2h", "1/3", "2/3", 0.1723], ["Au", "1a", 0, 0, 0], ["Al", "1d", "1/3", "2/3", 0.5], ["C", "2i", "2/3", "1/3", 0.2549]], "relaxed_in": "r²SCAN", "starting_structure": "a calculated one from the Open Quantum Materials Database"}, "ground_state": {"method": "r²SCAN", "program": "dft", "energy_above_hull_meV_per_atom": 76, "magnetic_order": "antiferromagnetic"}, "notes_on_the_results": {"notes": ["The plasma frequency is 1.48 eV in the ab plane and 1.73 along c, with a root mean square of 1.57. On their own k-mesh, these sums have 0.14 states per eV and atom at the Fermi level.", "The resistivity times λ is 63.2 × 10⁻¹⁶ Ω m² in the ab plane and 62.9 along c, with a harmonic mean of 63.1."]}, "run_times": {"this_property": ["r²SCAN single point with band energies, 3 runs (8 atoms, 1,156 k-points, spin-polarised): from 16 s (bands at 111 k-points) to 27 s (bands at 320 k-points) on 16 vCPUs (AMD EPYC), summing to 63 s.", "BoltzTraP2, band interpolation and Boltzmann transport, 2 runs (8 atoms, 6 bands): 5 s (111 irreducible k-points) and 5 s (256 irreducible k-points) on 4 vCPUs (AMD EPYC).", "Together these used 17 vCPU-minutes."]}}